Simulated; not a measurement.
{"series": "Ions by the loss of X from V(O)X2, in the gas", "what_changes": "the ligand X", "about": "These values are gathered from the members' own records, and the series may have further members that aren't given here. A pair of members is compared in the methods that have both. The methods disagree on it if two put it in opposite orders, each by more than any stated margin, and it's otherwise too close to tell if one is within that margin. Signs are counted likewise. A percentage is null where the mean size is within the margin. Agreement between methods doesn't show that they're right.", "quantities": [{"quantity": "the threshold at 0 K of dissociative attachment, with the electron on what is lost, in eV", "methods_and_checks": ["A threshold is the least energy that an electron has to bring for the parts at rest, with no barrier or resonance calculated, and a negative one means that the step gives out energy. Single points in PySCF, in a triple-zeta basis with diffuse functions (quadruple zeta for CCSD(T)), on ωB97X-D3(BJ) structures, with a shared spin–orbit shift and, unless the value is vertical, zero-point energy. A member may never have been made. Each ion has the lowest form that any start reached. Other isomers weren't searched for, and may lie lower. Thresholds of attachment aren't checked against measurements."], "members": [{"member": "e⁻ + V(O)H2 → V(O)H + H⁻ (X = H)", "ωB97M-V": 1.6, "PBE0-D3(BJ)": 1.7, "r²SCAN-D4": 1.9, "B2GP-PLYP-D3(BJ)": 2.0, "CCSD(T)": 1.84}, {"member": "e⁻ + V(O)Me2 → V(O)Me + CH3⁻ (X = Me)", "ωB97M-V": 2.39, "PBE0-D3(BJ)": 2.51, "r²SCAN-D4": 2.71, "B2GP-PLYP-D3(BJ)": 2.68, "CCSD(T)": 2.63}, {"member": "e⁻ + VOF2 → VOF + F⁻ (X = F)", "note": "ωB97M-V is 0.37 eV from CCSD(T) for this value, so the main value is unsure.", "ωB97M-V": 2.12, "PBE0-D3(BJ)": 2.23, "r²SCAN-D4": 2.76, "B2GP-PLYP-D3(BJ)": 2.38, "CCSD(T)": 2.49}, {"member": "e⁻ + VOCl2 → VOCl + Cl⁻ (X = Cl)", "note": "ωB97M-V is 0.42 eV from CCSD(T) for this value, so the main value is unsure.", "ωB97M-V": 0.31, "PBE0-D3(BJ)": 0.49, "r²SCAN-D4": 0.96, "B2GP-PLYP-D3(BJ)": 0.76, "CCSD(T)": 0.73}, {"member": "e⁻ + VOBr2 → VOBr + Br⁻ (X = Br)", "note": "ωB97M-V is 0.41 eV from CCSD(T) for this value, so the main value is unsure.", "ωB97M-V": -0.1, "PBE0-D3(BJ)": 0.09, "r²SCAN-D4": 0.56, "B2GP-PLYP-D3(BJ)": 0.42, "CCSD(T)": 0.31}, {"member": "e⁻ + VO(NH2)2 → VO(NH2) + NH2⁻ (X = NH2, amido)", "note": "ωB97M-V is 0.35 eV from CCSD(T) for this value, so the main value is unsure.", "ωB97M-V": 3.29, "PBE0-D3(BJ)": 3.45, "r²SCAN-D4": 3.76, "B2GP-PLYP-D3(BJ)": 3.63, "CCSD(T)": 3.64}, {"member": "e⁻ + VO(OH)2 → VO(OH) + OH⁻ (X = OH, hydroxo)", "note": "ωB97M-V is 0.35 eV from CCSD(T) for this value, so the main value is unsure.", "ωB97M-V": 2.86, "PBE0-D3(BJ)": 3.02, "r²SCAN-D4": 3.49, "B2GP-PLYP-D3(BJ)": 3.14, "CCSD(T)": 3.21}, {"member": "e⁻ + VO(OMe)2 → VO(OMe) + OCH3⁻ (X = OMe, methoxo)", "note": "ωB97M-V is 0.49 eV from CCSD(T) for this value, so the main value is unsure.", "ωB97M-V": 2.63, "PBE0-D3(BJ)": 2.73, "r²SCAN-D4": 3.23, "B2GP-PLYP-D3(BJ)": 3.03, "CCSD(T)": 3.12}, {"member": "e⁻ + VO(OiPr)2 → VO(OiPr) + OiPr⁻ (X = OiPr, isopropoxo)", "ωB97M-V": 2.51, "PBE0-D3(BJ)": 2.61, "r²SCAN-D4": 3.05, "B2GP-PLYP-D3(BJ)": 2.91}], "agreement": {"margin": 0.05, "all methods": {"on_each_member's_sign": {"agree": 8, "disagree": 1}, "on_each_pair's_order": {"agree": 35, "disagree": 0, "too_close_to_tell": 1}}, "PBE0-D3(BJ) against ωB97M-V": {"on_each_member's_sign": {"agree": 8, "disagree": 1}, "on_each_pair's_order": {"agree": 36, "disagree": 0}, "mean_difference": 0.136, "mean_absolute_difference_as_percent_of_the_mean_size": 6.9, "mean_absolute_difference_in_changes_between_members_as_percent_of_their_mean_size": 3.3}, "r²SCAN-D4 against ωB97M-V": {"on_each_member's_sign": {"agree": 8, "disagree": 1}, "on_each_pair's_order": {"agree": 35, "disagree": 0, "too_close_to_tell": 1}, "mean_difference": 0.534, "mean_absolute_difference_as_percent_of_the_mean_size": 27.0, "mean_absolute_difference_in_changes_between_members_as_percent_of_their_mean_size": 12.1}, "B2GP-PLYP-D3(BJ) against ωB97M-V": {"on_each_member's_sign": {"agree": 8, "disagree": 1}, "on_each_pair's_order": {"agree": 36, "disagree": 0}, "mean_difference": 0.371, "mean_absolute_difference_as_percent_of_the_mean_size": 18.8, "mean_absolute_difference_in_changes_between_members_as_percent_of_their_mean_size": 7.7}, "CCSD(T) against ωB97M-V": {"on_each_member's_sign": {"agree": 7, "disagree": 1}, "on_each_pair's_order": {"agree": 28, "disagree": 0}, "mean_difference": 0.359, "mean_absolute_difference_as_percent_of_the_mean_size": 18.8, "mean_absolute_difference_in_changes_between_members_as_percent_of_their_mean_size": 7.2}}}, {"quantity": "the threshold at 0 K of dissociative ionisation, in eV", "methods_and_checks": ["A threshold is the least energy that an electron has to bring for the parts at rest, with no barrier or resonance calculated, and a negative one means that the step gives out energy. Single points in PySCF, in a triple-zeta basis with diffuse functions (quadruple zeta for CCSD(T)), on ωB97X-D3(BJ) structures, with a shared spin–orbit shift and, unless the value is vertical, zero-point energy. A member may never have been made. Each ion has the lowest form that any start reached. Other isomers weren't searched for, and may lie lower. The check that follows covers only the members that are marked as within it. On 16 measured thresholds of dissociative ionisation (of halomethanes, three hydrides and three carbonyls), ωB97M-V is off by a mean of 0.25 eV (2.1%), which passes the limit of 3% that was set beforehand, as do its trends."], "members": [{"member": "e⁻ + V(O)H2 → V(O)H⁺ + H + 2 e⁻ (X = H)", "ωB97M-V": 10.6, "PBE0-D3(BJ)": 10.54, "r²SCAN-D4": 10.67, "B2GP-PLYP-D3(BJ)": 10.42, "CCSD(T)": 10.58}, {"member": "e⁻ + V(O)Me2 → V(O)Me⁺ + CH3 + 2 e⁻ (X = Me)", "ωB97M-V": 10.24, "PBE0-D3(BJ)": 10.22, "r²SCAN-D4": 10.23, "B2GP-PLYP-D3(BJ)": 10.12, "CCSD(T)": 10.32}, {"member": "e⁻ + VOF2 → VOF⁺ + F + 2 e⁻ (X = F)", "ωB97M-V": 14.33, "PBE0-D3(BJ)": 14.3, "r²SCAN-D4": 14.54, "B2GP-PLYP-D3(BJ)": 14.3, "CCSD(T)": 14.47}, {"member": "e⁻ + VOCl2 → VOCl⁺ + Cl + 2 e⁻ (X = Cl)", "note": "In r²SCAN-D4, VOCl⁺ slid away from the electronic state that it started in.", "ωB97M-V": 12.81, "PBE0-D3(BJ)": 12.85, "r²SCAN-D4": 12.96, "B2GP-PLYP-D3(BJ)": 12.82, "CCSD(T)": 12.91}, {"member": "e⁻ + VOBr2 → VOBr⁺ + Br + 2 e⁻ (X = Br)", "ωB97M-V": 11.97, "PBE0-D3(BJ)": 12.08, "r²SCAN-D4": 12.2, "B2GP-PLYP-D3(BJ)": 12.06, "CCSD(T)": 12.17}, {"member": "e⁻ + VO(NH2)2 → VO(NH2)⁺ + NH2 + 2 e⁻ (X = NH2, amido)", "note": "In the reference determinant of B2GP-PLYP-D3(BJ), VO(NH2)⁺ is a mixture of spins (⟨S²⟩ is 1.00, against 0.75 for a pure doublet), which makes B2GP-PLYP-D3(BJ) less sure.", "ωB97M-V": 11.47, "PBE0-D3(BJ)": 11.43, "r²SCAN-D4": 11.47, "B2GP-PLYP-D3(BJ)": 11.51, "CCSD(T)": 11.58}, {"member": "e⁻ + VO(OH)2 → VO(OH)⁺ + OH + 2 e⁻ (X = OH, hydroxo)", "note": "In r²SCAN-D4, VO(OH)⁺ slid away from the electronic state that it started in.", "ωB97M-V": 12.73, "PBE0-D3(BJ)": 12.71, "r²SCAN-D4": 12.85, "B2GP-PLYP-D3(BJ)": 12.69, "CCSD(T)": 12.92}, {"member": "e⁻ + VO(OMe)2 → VO(OMe)⁺ + OCH3 + 2 e⁻ (X = OMe, methoxo)", "ωB97M-V": 11.9, "PBE0-D3(BJ)": 11.83, "r²SCAN-D4": 11.91, "B2GP-PLYP-D3(BJ)": 11.88, "CCSD(T)": 12.11}, {"member": "e⁻ + VO(OiPr)2 → VO(OiPr)⁺ + OiPr + 2 e⁻ (X = OiPr, isopropoxo)", "ωB97M-V": 11.86, "PBE0-D3(BJ)": 11.77, "r²SCAN-D4": 11.83, "B2GP-PLYP-D3(BJ)": 11.83}], "agreement": {"margin": 0.05, "all methods": {"on_each_member's_sign": {"agree": 9, "disagree": 0}, "on_each_pair's_order": {"agree": 34, "disagree": 0, "too_close_to_tell": 2}}, "PBE0-D3(BJ) against ωB97M-V": {"on_each_member's_sign": {"agree": 9, "disagree": 0}, "on_each_pair's_order": {"agree": 35, "disagree": 0, "too_close_to_tell": 1}, "mean_difference": -0.02, "mean_absolute_difference_as_percent_of_the_mean_size": 0.4, "mean_absolute_difference_in_changes_between_members_as_percent_of_their_mean_size": 4.8}, "r²SCAN-D4 against ωB97M-V": {"on_each_member's_sign": {"agree": 9, "disagree": 0}, "on_each_pair's_order": {"agree": 35, "disagree": 0, "too_close_to_tell": 1}, "mean_difference": 0.0833, "mean_absolute_difference_as_percent_of_the_mean_size": 0.8, "mean_absolute_difference_in_changes_between_members_as_percent_of_their_mean_size": 8.2}, "B2GP-PLYP-D3(BJ) against ωB97M-V": {"on_each_member's_sign": {"agree": 9, "disagree": 0}, "on_each_pair's_order": {"agree": 35, "disagree": 0, "too_close_to_tell": 1}, "mean_difference": -0.0311, "mean_absolute_difference_as_percent_of_the_mean_size": 0.5, "mean_absolute_difference_in_changes_between_members_as_percent_of_their_mean_size": 6.5}, "CCSD(T) against ωB97M-V": {"on_each_member's_sign": {"agree": 8, "disagree": 0}, "on_each_pair's_order": {"agree": 27, "disagree": 0, "too_close_to_tell": 1}, "mean_difference": 0.126, "mean_absolute_difference_as_percent_of_the_mean_size": 1.1, "mean_absolute_difference_in_changes_between_members_as_percent_of_their_mean_size": 5.8}}}, {"quantity": "the threshold at 0 K of dissociative attachment, with the electron on what remains, in eV", "methods_and_checks": ["A threshold is the least energy that an electron has to bring for the parts at rest, with no barrier or resonance calculated, and a negative one means that the step gives out energy. Single points in PySCF, in a triple-zeta basis with diffuse functions (quadruple zeta for CCSD(T)), on ωB97X-D3(BJ) structures, with a shared spin–orbit shift and, unless the value is vertical, zero-point energy. A member may never have been made. Each ion has the lowest form that any start reached. Other isomers weren't searched for, and may lie lower. Thresholds of attachment aren't checked against measurements."], "members": [{"member": "e⁻ + V(O)H2 → V(O)H⁻ + H (X = H)", "ωB97M-V": 1.15, "PBE0-D3(BJ)": 0.97, "r²SCAN-D4": 1.23, "B2GP-PLYP-D3(BJ)": 1.35, "CCSD(T)": 1.32}, {"member": "e⁻ + V(O)Me2 → V(O)Me⁻ + CH3 (X = Me)", "ωB97M-V": 1.27, "PBE0-D3(BJ)": 1.18, "r²SCAN-D4": 1.35, "B2GP-PLYP-D3(BJ)": 1.5, "CCSD(T)": 1.46}, {"member": "e⁻ + VOF2 → VOF⁻ + F (X = F)", "ωB97M-V": 3.94, "PBE0-D3(BJ)": 3.8, "r²SCAN-D4": 4.27, "B2GP-PLYP-D3(BJ)": 4.24, "CCSD(T)": 4.22}, {"member": "e⁻ + VOCl2 → VOCl⁻ + Cl (X = Cl)", "note": "CCSD(T) is unsure, since its triples move it by 0.62 eV for this value.", "ωB97M-V": 2.2, "PBE0-D3(BJ)": 2.18, "r²SCAN-D4": 2.56, "B2GP-PLYP-D3(BJ)": 2.62, "CCSD(T)": 2.5}, {"member": "e⁻ + VOBr2 → VOBr⁻ + Br (X = Br)", "note": "ωB97M-V is 0.38 eV from CCSD(T) for this value, so the main value is unsure. CCSD(T) is unsure, since its triples move it by 0.65 eV for this value.", "ωB97M-V": 1.39, "PBE0-D3(BJ)": 1.49, "r²SCAN-D4": 1.88, "B2GP-PLYP-D3(BJ)": 1.97, "CCSD(T)": 1.77}, {"member": "e⁻ + VO(NH2)2 → VO(NH2)⁻ + NH2 (X = NH2, amido)", "note": "CCSD(T) is unsure, since its triples move it by 0.60 eV for this value.", "ωB97M-V": 2.77, "PBE0-D3(BJ)": 2.68, "r²SCAN-D4": 2.93, "B2GP-PLYP-D3(BJ)": 3.09, "CCSD(T)": 3.05}, {"member": "e⁻ + VO(OH)2 → VO(OH)⁻ + OH (X = OH, hydroxo)", "note": "CCSD(T) is unsure, since its triples move it by 0.62 eV for this value.", "ωB97M-V": 3.36, "PBE0-D3(BJ)": 3.24, "r²SCAN-D4": 3.6, "B2GP-PLYP-D3(BJ)": 3.69, "CCSD(T)": 3.67}, {"member": "e⁻ + VO(OMe)2 → VO(OMe)⁻ + OCH3 (X = OMe, methoxo)", "note": "ωB97M-V is 0.46 eV from CCSD(T) for this value, so the main value is unsure. CCSD(T) is unsure, since its triples move it by 0.68 eV for this value.", "ωB97M-V": 2.87, "PBE0-D3(BJ)": 2.75, "r²SCAN-D4": 3.11, "B2GP-PLYP-D3(BJ)": 3.34, "CCSD(T)": 3.33}, {"member": "e⁻ + VO(OiPr)2 → VO(OiPr)⁻ + OiPr (X = OiPr, isopropoxo)", "ωB97M-V": 2.97, "PBE0-D3(BJ)": 2.86, "r²SCAN-D4": 3.2, "B2GP-PLYP-D3(BJ)": 3.46}], "agreement": {"margin": 0.05, "all methods": {"on_each_member's_sign": {"agree": 9, "disagree": 0}, "on_each_pair's_order": {"agree": 36, "disagree": 0}}, "PBE0-D3(BJ) against ωB97M-V": {"on_each_member's_sign": {"agree": 9, "disagree": 0}, "on_each_pair's_order": {"agree": 36, "disagree": 0}, "mean_difference": -0.0856, "mean_absolute_difference_as_percent_of_the_mean_size": 4.4, "mean_absolute_difference_in_changes_between_members_as_percent_of_their_mean_size": 7.4}, "r²SCAN-D4 against ωB97M-V": {"on_each_member's_sign": {"agree": 9, "disagree": 0}, "on_each_pair's_order": {"agree": 36, "disagree": 0}, "mean_difference": 0.246, "mean_absolute_difference_as_percent_of_the_mean_size": 10.1, "mean_absolute_difference_in_changes_between_members_as_percent_of_their_mean_size": 13.3}, "B2GP-PLYP-D3(BJ) against ωB97M-V": {"on_each_member's_sign": {"agree": 9, "disagree": 0}, "on_each_pair's_order": {"agree": 36, "disagree": 0}, "mean_difference": 0.371, "mean_absolute_difference_as_percent_of_the_mean_size": 15.2, "mean_absolute_difference_in_changes_between_members_as_percent_of_their_mean_size": 12.9}, "CCSD(T) against ωB97M-V": {"on_each_member's_sign": {"agree": 8, "disagree": 0}, "on_each_pair's_order": {"agree": 28, "disagree": 0}, "mean_difference": 0.296, "mean_absolute_difference_as_percent_of_the_mean_size": 12.5, "mean_absolute_difference_in_changes_between_members_as_percent_of_their_mean_size": 8.8}}}]}